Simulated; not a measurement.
{"formula": "PdPtAgB", "space_group": "R3m", "property": "orbital make-up of the electronic states", "method": {"name": "r²SCAN, with Löwdin's projections of the states", "program": "our DFT code", "known_error": "In our tests on 61 crystals, our DFT code and VASP agreed within 0.05 eV on a centre and 1 point on a share nine times in ten, but another choice of orbitals often changes a share by 10 to 60% of itself, and typically moves a centre by 0.1 eV, or by 0.3 for an early metal's d and 0.7 for a metal's p."}, "notes": ["Our DFT code projects the states on free atoms' orbitals, made orthogonal by Löwdin's method, and our own script averages over energy, so counts and shares are approximate.", "A shell's centre is the mean energy of the middle 80% of its filled states, over all its element's atoms, and its marks are the means around their 10% and 90% points. Its count includes its share of the bonds, so a formally empty shell has one too.", "Energies are from the Fermi level, and states are counted down to −12 eV, or −17 for B 2p. A shell may have gaps between its marks, so its centre is a mean and needn't be a level. Weight in a distant band can pull a mark far out, and the centre too.", "Densities of states are of both spins, and are converged to about 5%, except beside narrow peaks and in dips. Those at the Fermi level are averaged over about 0.1 eV, so beside a steep edge they take in its tail.", "The rest of the states lies in shells that aren't named, such as most elements' outer s, or in no orbital, as between the atoms. Most metals' empty p shells aren't projected on, so their neighbours' counts and shares take in part of that weight.", "These states are calculated without spin–orbit coupling, which would split Pt 5d."], "structure": {"cell": {"a": 3.138, "c": 20.183}, "sites": [["Pd", "3a", 0, 0, 0], ["Pt", "3a", 0, 0, 0.2209], ["Ag", "3a", 0, 0, 0.7756], ["B", "3a", 0, 0, 0.6059]], "relaxed_in": "r²SCAN", "starting_structure": "a calculated one from the Alexandria database"}, "values": {"filled_shells": {"Pd 4d": {"electrons_per_atom": 9.2, "centre_eV": -3.42, "lower_mark_eV": -6.0, "upper_mark_eV": -1.7}, "Pt 5d": {"electrons_per_atom": 8.9, "centre_eV": -4.04, "lower_mark_eV": -7.0, "upper_mark_eV": -1.7}, "Ag 4d": {"electrons_per_atom": 9.9, "centre_eV": -4.26, "lower_mark_eV": -5.3, "upper_mark_eV": -2.7}, "B 2p": {"electrons_per_atom": 2.4, "centre_eV": -5.45, "lower_mark_eV": -7.4, "upper_mark_eV": -1.3}}, "states_at_the_fermi_level_per_eV_per_atom": 0.2, "mean_states_per_eV_per_atom_in_ranges_from_the_fermi_level": {"−1.5 to 0 eV": 0.33, "−0.3 to 0 eV": 0.22, "0 to 0.3 eV": 0.21, "0 to 1.5 eV": 0.25}, "shares_at_the_fermi_level_percent": {"B 2p": 25, "Pt 5d": 17, "Pd 4d": 16, "Ag 4d": 5, "the rest": 37}, "states_at_the_fermi_level_per_eV_per_atom_of_its_element": {"Pd 4d": 0.13, "Pt 5d": 0.14, "Ag 4d": 0.039, "B 2p": 0.2}}, "ground_state": {"method": "r²SCAN", "program": "our DFT code", "energy_above_hull_meV_per_atom": 80, "magnetic_order": "none"}, "notes_on_the_results": {"notes": ["Within 1.5 eV of the Fermi level the density of states, per eV and atom and averaged over about 0.1 eV, is highest (0.47) at the lower end of that range. Within 1.5 eV of the Fermi level it is lowest (0.14) at +0.50 eV."]}, "run_times": {"this_property": ["Our DFT code, r²SCAN single point with density of states (4 atoms, 13×13×13 k-mesh, 24×24×24 k-mesh for the density of states): 24 s on 16 vCPUs (AMD EPYC)."]}}